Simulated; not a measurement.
{"formula": "Sc2Ni2Zn", "space_group": "C2/c", "property": "plasma frequency and Fermi velocity", "method": {"name": "r²SCAN", "program": "The DFT code and BoltzTraP2 26.3.1", "known_error": "In our tests on 28 metals, its plasma frequencies missed the measured ones by 13% in the median and were mostly too high, most of all in the magnets Fe and FeSn, at 1.7 and 2.6 times the measured."}, "notes": ["BoltzTraP2 interpolated the bands from 988 irreducible k-points. The sums over the Fermi surface are at 300 K, without spin–orbit coupling. The plasma frequency is Drude's, unscreened. All electrons are taken to have one mean free path λ, which isn't calculated. Correlations that make electrons heavier are left out."], "structure": {"cell": {"a": 8.894, "b": 4.987, "c": 7.365, "beta": 106.04}, "sites": [["Sc", "8f", 0.1475, 0.1573, 0.1472], ["Ni", "8f", 0.1362, 0.3581, 0.5037], ["Zn", "4e", 0, 0.6683, 0.25]], "relaxed_in": "r²SCAN", "starting_structure": "a calculated one from the Alexandria database"}, "values": {"plasma_frequency_eV": 3.19, "rms_fermi_velocity_1e5_m_per_s": 3.09, "resistivity_times_mean_free_path_1e-16_ohm_m2": 16.3, "lowest_plasma_frequency_eV": 2.56, "highest_plasma_frequency_eV": 3.61, "resistivity_times_mean_free_path_along_best_axis_1e-16_ohm_m2": 13.7, "resistivity_times_mean_free_path_along_worst_axis_1e-16_ohm_m2": 22.5}, "ground_state": {"method": "r²SCAN", "program": "dft", "energy_above_hull_meV_per_atom": 23, "magnetic_order": "none"}, "notes_on_the_results": {"notes": ["The plasma frequency is 3.61 eV at 4° from the normal to the ab plane, 3.29 along b and 2.56 at 4° from a, with a root mean square of 3.19. On their own k-mesh, these sums have 0.64 states per eV and atom at the Fermi level.", "The resistivity times λ is 13.7 × 10⁻¹⁶ Ω m² normal to the ab plane, 15.0 along b and 22.5 along a, with a harmonic mean of 16.3.", "The remaining notes are on the crystal's structure and ground state.", "The crystal lies 23 meV per atom above another structure of this formula, one from OQMD in space group Immm."]}, "run_times": {"this_property": ["r²SCAN single point with band energies, 5 runs (10 atoms, 300 k-points): from 14 s (bands at 320 k-points) to 37 s (bands at 371 k-points) on 16 vCPUs, summing to 2.0 min.", "BoltzTraP2, band interpolation and Boltzmann transport, 3 runs (10 atoms, 8 bands): from 3 s (137 irreducible k-points) to 6 s (988 irreducible k-points) on 4 vCPUs (AMD EPYC), summing to 13 s.", "Together these used 33 vCPU-minutes."]}}